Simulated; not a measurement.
{"formula": "RuIr3O8", "space_group": "Immm", "property": "dilute substitutional solute", "of": {"solute": "Ga"}, "method": {"name": "r²SCAN supercell, relaxed in a fixed cell and corrected for its strain", "program": "dft", "known_error": "In pure non-magnetic metals, plain r²SCAN missed 22 measured heats of solution by 0.13 eV on average and up to 0.5, 32 changes of volume by 0.6 Å³ and up to 3.8, with transition metals' the worst, and 18 bindings with a vacancy by 0.07 eV and up to 0.2, and all three heats at saturation were 0.3 to 0.7 eV too high; no compound was checked; no magnet was checked in this functional."}, "notes": ["One atom of Ga took the place of one of Ru or Ir or O in a ferromagnetic supercell of 96 atoms that repeats every 11.0 Å, and the atoms were relaxed in the fixed cell. Each of six unlike sites was calculated.", "No site between the atoms was calculated. Each relaxation kept its starting symmetry, so a lower form with less would have been missed. Zero-point motion and the entropy of vibrations are left out.", "An element's sites are numbered in the order in which the structure lists them.", "The values leave out spin–orbit coupling.", "The remaining notes are on the crystal's structure and ground state.", "Without a U, r²SCAN can turn an insulating oxide or halide with moments into a metal.", "The magnetic orders were compared without spin–orbit coupling, which is strong on Ru, and can change which is lowest.", "r²SCAN can give a metal moments that are too large, or that the real one lacks, and can choose the wrong order."], "structure": {"cell": {"a": 6.301, "b": 6.342, "c": 6.346}, "sites": [["Ru", "2a", 0, 0, 0], ["Ir", "2b", 0, 0.5, 0.5], ["Ir", "4f", 0.2509, 0.5, 0], ["O", "4i", 0, 0, 0.3077], ["O", "4j", 0.5, 0, 0.3081], ["O", "8n", 0.2493, 0.1918, 0]], "relaxed_in": "r²SCAN", "starting_structure": "an ordered model of a disordered alloy, made by putting other elements into a structure from the Materials Project or the Crystallography Open Database and relaxing it with the learned potential PET-OMat"}, "values": {"replaces": "Ru", "heat_of_solution_from_its_element_eV": -3.31, "chemical_potential_of_the_replaced_atom_for_that_heat_from_its_element_eV": -1.47, "heat_of_solution_at_saturation_eV": 0.26, "change_of_volume_Å3_per_solute_atom": -1.5}, "ground_state": {"method": "r²SCAN", "program": "dft", "energy_above_hull_meV_per_atom": 0, "magnetic_order": "ferromagnetic"}, "notes_on_the_results": {"notes": ["Its heat of solution on Ru is −3.31 eV, counted from α-Ga (space group Cmce), so dissolving it gives off heat. That is for the growth of the host that favours the solute most, with a chemical potential, counted from the element at 0 K, of −1.47 eV for Ru, in equilibrium with O₂ gas at 1000 K and 1 bar and solid IrO₂ from the Materials Project. It would be −3.17 eV on Ir2, −3.17 eV on Ir1, 4.64 eV on O2, 4.80 eV on O3 and 4.96 eV on O1, in the growth that favours each. So those differences aren't site preferences. In a growth in which the host is poorest in Ru, the Ga prefers the site of Ru to that of Ir2 by 0.14 eV. In a growth in which the host is poorest in Ir, the Ga prefers the site of Ru to that of Ir2 by 0.12 eV. In a growth in which the host is poorest in O, the Ga prefers the site of Ru to that of Ir2 by 0.12 eV. At saturation the heat on Ru is 0.26 eV, with chemical potentials, counted from the elements at 0 K, of −3.57 eV for Ga and −1.47 eV for Ru, in equilibrium with O₂ gas at 1000 K and 1 bar, solid IrO₂ from the Materials Project and solid Ga₂O₃ from the Materials Project. The higher that is, the less dissolves.", "Relaxing moves the nearest atoms: 6 O by under 0.01 Å on average. By the cell's stress and the host's bulk modulus, each atom of Ga would shrink the crystal by 1.5 Å³, or 15% of a mean atom's volume. The Ga has next to no moment. It changes the crystal's net moment by −1.25 μB."]}, "run_times": {"this_property": ["Choice of a supercell: 3 s on 16 vCPUs (AMD EPYC).", "r²SCAN single point, 5 runs (spin-polarised): from 22 s (12 atoms, 1,536 k-points) to 8.1 min (96 atoms, 192 k-points) on 16 vCPUs (AMD EPYC), summing to 16 min.", "r²SCAN single point, 4 runs (96 atoms, 192 k-points, spin-polarised): 7.2 to 11 min each on 32 vCPUs (AMD EPYC), summing to 36 min.", "r²SCAN relaxation in a fixed cell, 12 runs (96 atoms, 3×3×3 k-mesh, spin-polarised): from 1.9 min (4 steps) to 9.4 min (13 steps) on 16 vCPUs (AMD EPYC), summing to 56 min.", "Together these used 38 vCPU-hours.", "Its runs, timed or not, include those on the perfect crystal, but not any shared ones behind its elements' energies and its competing phases."]}}